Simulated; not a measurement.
{"formula": "NbCr2", "space_group": "Fd-3m", "property": "a structure, formation energy and energy above competing phases from up to four learned potentials", "method": {"name": "a look by learned potentials, starting from the crystal as relaxed in r²SCAN", "program": "UPET 0.3.1; MACE 0.3.16; ASE 3.30", "run_in": "the learned potential PET-OMATPES", "as_run": ["Learned potentials relaxed the crystal again, with its symmetry kept, so the structure and all values here come from their relaxations and not from DFT's. They give no moments and no gap. This is PET-OMATPES's structure."], "in_general": "Up to four learned potentials, and not DFT, relax the crystal, its elements and its likeliest competing phases: PET-MAD 1.6 and PET-OMATPES, which learned r²SCAN, and PET-OMat and MACE-MPA-0, which learned PBE. The first that suits it gives the values. None has dispersion or tells magnetic orders apart. For nine in ten dense, nonmagnetic crystals, volume was within 1% of r²SCAN's, and energy above competing phases within 25 meV per atom. ASE relaxes each structure, and our own scripts compare their energies. A gas is taken as a solid, with a fixed correction to r²SCAN's gas in the potentials that learned that functional.", "caveats": ["In our tests against r²SCAN, PET-OMATPES's formation energies were typically 0.2 eV too low for each Cr (with a scatter of 0.15)."]}, "notes": ["potential | learned from | space group | volume (Å³ per atom) | formation energy (eV per atom) | height above the lowest mixture (meV per atom) | height above the formula's lowest other listed structure (meV per atom)", "In our tests against r²SCAN, PET-OMATPES's formation energies were typically 0.2 eV too low for each Cr (with a scatter of 0.15).", "Fixed settings of the potentials' relaxations of a crystal and its competing phases, unless a run says otherwise: BFGS moves the atoms and the cell together, in steps of up to 0.15 Å, until the forces are under 0.003 eV/Å or ten energies in a row lie within 0.04 meV per atom. It stops after 300 steps, or fewer in a cell of over 20 atoms, and has then settled only if its energy moved by under 2 meV per atom in the last fifth of those steps."], "values": {"volume_in_a_learned_potential_at_its_own_relaxed_structure_in_Å³_per_atom": 13.86, "formation_energy_in_a_learned_potential_at_its_own_relaxed_structures_in_eV_per_atom": -0.031, "energy_above_competing_phases_in_a_learned_potential_at_its_own_relaxed_structures_in_meV_per_atom": -31}, "structure": {"origin_choice": 2, "cell": {"a": 6.914}, "sites": [["Nb", "8a", 0.125, 0.125, 0.125], ["Cr", "16d", 0.5, 0.5, 0.5]], "relaxed_in": "r²SCAN", "starting_structure": "a measured one from the Crystallography Open Database"}, "notes_on_the_results": {"notes": ["Learned potentials relaxed the crystal again, with its symmetry kept, so the structure and all values here come from their relaxations and not from DFT's. They give no moments and no gap. This is PET-OMATPES's structure.", "Relaxed NbCr₂: space group Fd-3m, 6 atoms in the primitive cell, 13.86 Å³ per atom, 7.86 g/cm³", "{\"group\": \"Fd-3m\", \"origin\": 2, \"cell\": {\"a\": 6.929}, \"sites\": [[\"Nb\", \"8a\", 0.125, 0.125, 0.125], [\"Cr\", \"16d\", 0.5, 0.5, 0.5]]}", "Neighbours: Nb has 12 Cr at 2.87 Å and 4 Nb at 3.00 Å. Cr has 6 Cr at 2.45 Å and 6 Nb at 2.87 Å [icosahedron].", "PET-OMATPES | r²SCAN | Fd-3m | 13.86 | −0.031 | −31 | −8", "PET-OMat | PBE | Fd-3m | 14.00 | −0.043 | −43 | −8", "MACE-MPA-0 | PBE | Fd-3m | 14.08 | −0.044 | −44 | −6", "Each potential's energies are on its own scale. It relaxed the elements too, and the listed phases that were likeliest to compete: 2 other structures of this formula. In PET-OMATPES the energy above these competing phases is −31 meV per atom, which is the height above the mixture.", "PET-MAD is left out, since it learned from calculations without spin. Given the above, the following numbers count as no result, and can be far off. PET-MAD gave a volume of 13.82 Å³ per atom, a formation energy of −0.020 eV per atom, a height of −20 meV per atom above the lowest mixture and a height of −7 meV per atom above the formula's lowest other listed structure.", "In each potential, the lowest mixture is 67% elemental Cr (space group Im-3m) and 33% elemental Nb (space group Im-3m), by atoms. In each potential, the formula's lowest other listed structure is NbCr₂ (from the Materials Project, space group P6_3/mmc).", "Relaxing the crystal took 2 steps in PET-OMATPES (from PET-OMat's result), 3 steps in PET-OMat and 3 steps in MACE-MPA-0."]}, "run_times": {"this_calculation": ["The learned potentials MACE-MPA-0, PET-MAD, PET-OMat and PET-OMATPES, relaxation in each, 7 runs: from 19 s (6 atoms) to 34 s (24 atoms) on 4 vCPUs (AMD EPYC), summing to 2.8 min."]}}